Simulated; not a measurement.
{"formula": "K5AsS4F2", "space_group": "Amm2", "property": "refractive index and optical absorption", "method": {"name": "r²SCAN+rVV10 by independent particles, moved to HSE06's gap, without excitons, local fields, phonons or spin–orbit coupling", "program": "dft", "known_error": "In our tests on 54 crystals with direct gaps over 1.2 eV, it missed the refractive index measured below the gap by 3% on average, while Abbe numbers were about a quarter too high, and absorption near the edge was often only half the measured."}, "notes": ["The onsets share the error of HSE06's gap. In our tests on 150 semiconductors to which it gave 1 to 4 eV, HSE06 missed the measured gap by 0.3 eV on average, and was up to about 1 eV too narrow in ionic ones.", "Coordinates of k are in the reciprocal axes of the conventional cell.", "The remaining notes are on the crystal's structure and ground state.", "The gap in r²SCAN+rVV10 is typically 20 to 30% too narrow, by our tests."], "structure": {"cell": {"a": 8.137, "b": 11.48, "c": 6.997}, "sites": [["K", "2a", 0, 0, 0], ["K", "8f", 0.2228, 0.208, 0.3864], ["As", "2b", 0.5, 0, 0.8842], ["S", "4c", 0.2808, 0, 0.705], ["S", "4e", 0.5, 0.1502, 0.072], ["F", "4d", 0, 0.2054, 0.1238]], "relaxed_in": "r²SCAN+rVV10", "starting_structure": "a calculated one from the Alexandria database"}, "values": {"refractive_index_at_long_wavelengths": 1.76, "electronic_permittivity": 3.09, "refractive_index_at_589_nm": 1.81, "refractive_index_at_589_nm_by_polarisation": {"along a": 1.81, "along b": 1.8, "along c": 1.82}, "birefringence_at_long_wavelengths": 0.016, "birefringence_at_589_nm": 0.018, "abbe_number": 21, "onset_of_direct_absorption_at_1_per_μm_eV": 3.53, "onset_above_band_gap_eV": 0.35, "onset_of_direct_absorption_at_10_per_μm_eV": 4.22, "direct_absorption_at_589_nm_per_μm": 0, "efficiency_of_an_ideal_solar_cell_0.5_μm_thick_by_direct_absorption_percent": 1.3}, "ground_state": {"method": "r²SCAN+rVV10", "program": "dft", "energy_above_hull_meV_per_atom": 68, "magnetic_order": "none"}, "notes_on_the_results": {"notes": ["Every transition is moved up by 0.86 eV, which makes the least direct gap 3.19 eV, as in HSE06. That is also its band gap, to within 0.02 eV.", "The transition across r²SCAN+rVV10's least direct gap, at the zone-boundary point k = (0, 1, 0), is forbidden or nearly so: its Kane energy 2|p|²/m is under 0.01 eV. The first transition at that point whose mean Kane energy is 1 eV or more lies 2.85 eV higher.", "Direct absorption that is under 1 per μm, but can still matter in a thick piece, begins at the least direct gap of 3.19 eV.", "Some polarisation reaches 1 per μm at 3.46 eV, and at 3.61 eV all of them do, a spread of 0.14 eV. By axis, it is first reached at 3.58 eV along a, 3.61 eV along b and 3.46 eV along c.", "Up to 10 eV, the mean ε₂, smoothed by 0.1 eV, has 6 peaks, of which the lowest in energy and the most prominent are 1.4 at 4.5 eV, 4.6 at 7.4 eV, 3.9 at 8.8 eV and 4.0 at 9.7 eV.", "Sunlight (AM1.5G) offers 1.1 mA/cm² above the band gap of 3.18 eV, of which a film 500 nm thick on a mirror, with no reflection at its front, absorbs 0.5. With only the radiative loss of a perfect absorber with that gap, a film's efficiency would be 1.3%."]}, "run_times": {"this_property": ["HSE06 single point with band energies (12 atoms, 36 k-points, bands at 3 k-points): 37 s on 16 vCPUs (Intel Xeon).", "r²SCAN+rVV10 single point with independent-particle optics (12 atoms, 60 k-points, 30-point k-mesh for the optics, 108 bands, k·p interpolation between the k-points): 81 s on 4 vCPUs (Intel Xeon).", "r²SCAN+rVV10 single point with independent-particle optics (12 atoms, 60 k-points, 1 k-point for the optics, 22 empty bands): 52 s on 4 vCPUs (Intel Xeon).", "Together these used 19 vCPU-minutes."]}}